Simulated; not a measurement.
{"formula": "Rh8Pt", "space_group": "I4/mmm", "property": "electric field gradients and quadrupole couplings", "method": {"name": "r²SCAN", "program": "dft", "known_error": "In our tests on 74 crystals, 83 quadrupole couplings of various elements lay typically 10% from the measured ones, and within 25% four times in five, though small ones can be far off."}, "notes": ["Spin–orbit coupling is left out, which can move the gradients at and beside Pt. In our tests it moved some heavy elements' by next to nothing, and Bi's in Bi₂Se₃ by over half."], "caution": "Some of these results are doubtful; see the notes after them.", "structure": {"cell": {"a": 8.094, "c": 3.816}, "sites": [["Rh", "8h", 0.3312, 0.3312, 0], ["Rh", "8i", 0.3357, 0, 0], ["Pt", "2a", 0, 0, 0]], "relaxed_in": "r²SCAN", "starting_structure": "a calculated one from the Alexandria database"}, "values": {"sites": null}, "ground_state": {"method": "r²SCAN", "program": "dft", "energy_above_hull_meV_per_atom": 0, "magnetic_order": "none"}, "notes_on_the_results": {"notes": ["The gradients are for atoms at rest. Vzz is the tensor's principal value of largest size, in 10²¹ V/m², and η its asymmetry. A site's number counts its element's sites in the structure's order. None is given as a value, since a gradient at Pt didn't settle.", "The gradient at Pt didn't settle, since its Vzz of about +0.12 changes by 0.08 on a coarser mesh of k-points.", "Vzz at other sites: Rh1 +0.44 (with η = 0.94, so of unsure sign), Rh2 −0.27.", "At another element's site that isn't called unsure, a coarser mesh of k-points may change the gradient by up to a quarter, or by 0.04 × 10²¹ V/m² where it is small."]}, "run_times": {"this_property": ["r²SCAN single point with electric field gradients (9 atoms, 3,000 k-points, 800 eV cutoff): 29 s on 16 vCPUs (AMD EPYC).", "r²SCAN single point with electric field gradients (9 atoms, 1,536 k-points, 800 eV cutoff): 52 s on 4 vCPUs (AMD EPYC).", "Together these used 11 vCPU-minutes."]}}